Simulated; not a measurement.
{"formula": "Pr3Cu4Sn4", "space_group": "Immm", "property": "electron–phonon coupling and superconductivity", "method": {"name": "Harmonic phonons and their coupling to the electrons by linear response in r²SCAN, without spin–orbit coupling, and then the isotropic Eliashberg equations, with an assumed μ* of 0.13, the conventional value (arXiv:cond-mat/9604124), which we take at the phonons' root mean square energy", "program": "our DFT code", "known_error": "In our tests on 39 superconductors it gave 0.3 to 5.5 times the measured transition temperature, and typically 1.3 times, on 20 its λ was typically 1.5 times the value inferred from experiment, and a few metals that hardly superconduct, or don't, got transitions of up to 12 K, but no crystal in those tests has 4f moments."}, "notes": ["The mesh of phonons stands for a supercell 14 Å wide. The electrons' smearing of 0.4 eV, with which the phonons were calculated, can hide a weak charge-density wave. For the sums over the Fermi surface, the phonons and their coupling were interpolated onto a much denser mesh.", "The 4f moments of Pr, which would break the pairs and could remove any transition, are left out.", "A transition temperature of zero means that none was found down to 0.1 K.", "The remaining notes are on the crystal's structure and ground state.", "Pr is calculated as trivalent, with its 4f electrons held in the core, so their moment and levels are left out. Its PAW file is pslibrary's, regenerated with an added f projector that was set by agreement with VASP.", "The ground state's values with spin–orbit coupling are our DFT code's without it, plus the changes that VASP finds in r²SCAN, since our DFT code can't add it with our PAW files that hold 4f electrons in the core."], "caution": "Some of these results are doubtful; see the notes after them.", "values": {"electron_phonon_coupling_lambda": 0.19, "lambda_by_the_element_that_moves": {"Pr": 0.05, "Cu": 0.07, "Sn": 0.07}, "three_lowest_branches_share_of_lambda_percent": 14, "most_strongly_coupled_share_of_the_zone_that_gives_half_of_lambda_percent": 29, "superconducting_temperature_without_4f_moments_K": 0.0, "superconducting_temperature_at_other_mu_star_without_4f_moments_K": {"0.10": 0, "0.16": 0}, "superconducting_temperature_anisotropic_without_4f_moments_K": 0.0, "sommerfeld_coefficient_with_phonon_enhancement_mJ_per_K2_per_mol_of_formula_units": 6.2, "states_of_both_spins_at_fermi_level_per_eV_per_atom": 0.2, "plasma_energy_eV": 3.0, "root_mean_square_fermi_speed_1e6_m_per_s": 0.6, "coupling_weighted_logarithmic_mean_phonon_energy_meV": 12, "coupling_weighted_root_mean_square_phonon_energy_meV": 14, "lambda_times_mean_square_phonon_energy_meV2": 34, "phonon_energy_below_which_half_of_lambda_lies_meV": 12, "highest_phonon_energy_meV": 25}, "structure": {"cell": {"a": 4.593, "b": 7.027, "c": 15.108}, "sites": [["Pr", "2a", 0, 0, 0], ["Pr", "4j", 0.5, 0, 0.3657], ["Cu", "8l", 0, 0.3193, 0.3332], ["Sn", "4h", 0, 0.1993, 0.5], ["Sn", "4i", 0, 0, 0.2164]], "relaxed_in": "r²SCAN", "starting_structure": "a calculated one from the Materials Project"}, "ground_state": {"method": "r²SCAN", "program": "our DFT code", "energy_above_hull_meV_per_atom": 0, "magnetic_order_without_4f_moments": "none"}, "notes_on_the_results": {"notes": ["With an eighth of the points on the mesh for the Fermi surface, λ comes out 2% lower. The full mesh's density of states is within 3% of the converged one. The phonons' own mesh wasn't refined. The phonons were calculated directly at none of the wavevectors that would double the primitive cell, so an instability there could be missed."]}, "run_times": {"this_property": ["Our DFT code, r²SCAN single point (11 atoms, 48 k-points): 14 s on 4 vCPUs (Intel Xeon).", "Our DFT code, r²SCAN single point (11 atoms, 432 k-points): 11 s on 16 vCPUs (Intel Xeon).", "Our DFT code, r²SCAN relaxation (11 atoms, 160 k-points, 4 steps): 13 s on 16 vCPUs (Intel Xeon).", "Our DFT code, r²SCAN DFPT electron–phonon coupling with its ground state, Boltzmann resistivity and Eliashberg equations (11 atoms, 72 k-points, 9-point q-mesh, 1,944-point fine k- and q-mesh): 67 min on 60 vCPUs (Intel Xeon).", "Together these used 67 vCPU-hours."]}}